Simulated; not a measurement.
{"material": "Pnma IrSi(011) on P6₃/mmc Tl(10-10)", "family": "joints between two conductors", "design": {"substrate": "Tl", "film": "IrSi", "fit": 1}, "method": "One abrupt interface between two stoichiometric slabs in vacuum, at 0 K, with the film strained to the substrate. Indices are on the axes of each space group's standard setting. Each crystal was relaxed beforehand in r²SCAN+rVV10 in VASP. The learned potential PET-MAD ranked its faces and endings, and with D3 chose the arrangement, and but for magnetic metals and some other magnets set the film's thinning and inner displacements and each slab's far face, which DFT holds as they are. r²SCAN+rVV10 in our DFT code (PAW, 480 eV, dipole correction) relaxed up to 6 Å on each side of the interface, and the same atoms of each slab alone, for up to three pairs of endings. The values are those of the pair with the highest work of separation less the cost of its two cuts, which is the potential's less what the bare slabs gain in DFT.", "check_against_measurements": {"summary": "The works were compared with published values for 30 pairs. The 6 pairs of solid elements, whose values rest on estimated surface energies, were 0.27 J/m² off (root mean square), but the 24 of a metal on a carbide, nitride or boride, mostly measured as liquid drops and then raised by 28% (the median by which the solid metals' calculated surface energies exceed their liquids' measured surface tensions), were 1.3 J/m² too high on average, and their differences hardly beat predicting none (1.15 against 1.26 J/m²). The work functions of 41 faces, nearly all of elements, were 0.31 eV off, and 0.11 eV too low on average. Works between other compounds, and the distance, are unchecked. About a fifth of the library was added after this comparison: most of its magnets, ordered alloys and semimetals, every crystal of over 24 atoms, and those with Pr, Nd or a noble gas.", "properties": {"work of separation": {"bar": "missed, with an error in a change of 1.18 J/m², against a bar of 0.45 and 1.44 for predicting no change", "least_change_taken_as_resolved": "1.45 J/m²"}, "contact potential": {"bar": "missed, with an error in a change of 0.41 eV, against a bar of 0.30 and 0.82 for predicting no change", "least_change_taken_as_resolved": "0.45 eV"}}}, "warnings": ["Nothing tests how far the two crystals would react in time, or whether this interface could be grown. Other faces, endings or oxygen contents can give very different values."], "substrate": {"formula": "Tl", "space_group": "P6_3/mmc", "lattice_lengths_A": [3.499, 3.499, 5.533], "face": "(10-10)", "cells_in_the_ending": 1, "outer_planes_before_relaxing": "Tl, Tl at 1.0 Å", "bare_work_function_eV": 3.6}, "film": {"formula": "IrSi", "space_group": "Pnma", "lattice_lengths_A": [5.529, 3.248, 6.244], "face": "(011)", "cells_in_the_ending": 1, "outer_planes_before_relaxing": "Si₂, Ir₄ at 0.9 Å, Si₂ at 1.8 Å, Si₂ at 2.9 Å", "on_the_relaxed_bare_face": "each element's outermost atom lies at a depth of 0.0 Å for Si and 0.6 Å for Ir", "note": "The lattice lengths are the unstrained crystal's, and the bare levels the strained film's.", "bare_work_function_eV": 4.91}, "fit": "1 cell of IrSi(011) on 2 of Tl(10-10), with [100] along [0001], in 38.7 Å² and 48 atoms; the film is strained by +0.1% and −0.6% in the plane and +0.7% along its normal", "values": {"work_of_separation_J_per_m2": 1.71, "shortest_distance_across_A": 2.87, "contact_potential_eV": 1.3}, "standard_errors": {}, "definitions": {"work_of_separation_J_per_m2": "The energy to part the interface into two relaxed slabs, with the film still strained.", "shortest_distance_across_A": "The shortest distance between an atom of the substrate and one of the film.", "contact_potential_eV": "The film's work function less the substrate's, on the bare faces that join."}, "search": ["the learned potential PET-MAD, with D3's dispersion, relaxed 32 placings, and has a work of separation of 1.77 J/m² for this one", "Tl ends, before relaxing and in one cell of its face, in Tl, Tl at 1.0 Å", "IrSi ends, before relaxing and in one cell of its face, in Si₂, Ir₄ at 0.9 Å, Si₂ at 1.8 Å, Si₂ at 2.9 Å"], "other_endings": [], "bonding": "shortest distance across 2.87 Å (Ir–Tl, the film's atom first); contacts within 1.17 times their covalent radii and 0.7 Å of both atoms' shortest: Ir–Tl 10.3 per nm² at 2.87–2.91 Å, Si–Tl 5.2 per nm² at 2.87 Å", "structure": {"cell_A": [[0.0, 5.533, 0.0], [-6.998, 0.0, 0.0], [0.0, 0.0, 35.84]], "symbols": "Tl Tl Tl Tl Tl Tl Tl Tl Tl Tl Tl Tl Tl Tl Tl Tl Si Si Ir Ir Ir Ir Si Si Si Si Ir Ir Ir Ir Si Si Si Si Ir Ir Ir Ir Si Si Si Si Ir Ir Ir Ir Si Si", "substrate_atoms": 16, "positions_from_the_learned_potential_A": [[-1.76, 4.15, 6.96], [-3.52, 1.39, 7.91], [-0.01, 4.15, 9.98], [-1.76, 1.39, 10.93], [-1.59, 4.17, 12.96], [-3.48, 1.44, 14.02], [-6.39, 4.22, 15.97], [-1.2, 1.33, 17.07], [-5.26, 4.15, 6.96], [-0.02, 1.39, 7.91], [-3.51, 4.15, 9.98], [-5.26, 1.39, 10.93], [-5.09, 4.19, 12.96], [-6.98, 1.41, 14.02], [-2.89, 4.18, 15.98], [-4.7, 1.56, 17.07], [-4.32, 1.87, 28.88], [-0.82, 1.05, 28.87], [-2.28, 2.87, 28.25], [-5.78, 0.06, 28.23], [-6.34, 2.77, 28.02], [-2.85, 0.15, 28.03], [-4.3, 3.89, 27.35], [-0.81, 4.56, 27.35], [-2.85, 1.81, 26.22], [-6.35, 1.11, 26.21], [-0.85, 2.84, 25.41], [-4.35, 0.08, 25.42], [-4.83, 2.86, 25.23], [-1.33, 0.06, 25.22], [-2.82, 3.83, 24.39], [-6.32, 4.61, 24.39], [-1.32, 1.83, 23.33], [-4.82, 1.09, 23.33], [-6.31, 2.83, 22.51], [-2.8, 0.08, 22.52], [-3.29, 2.84, 22.28], [-6.78, 0.07, 22.27], [-1.28, 3.88, 21.51], [-4.78, 4.57, 21.51], [-6.86, 1.82, 20.4], [-3.35, 1.1, 20.41], [-4.83, 2.88, 19.66], [-1.33, 0.03, 19.66], [-1.88, 2.82, 19.48], [-5.38, 0.09, 19.48], [-6.84, 3.84, 18.75], [-3.34, 4.6, 18.75]], "relaxed_positions_A": [[-1.76, 4.15, 6.96], [-3.52, 1.39, 7.91], [-0.01, 4.15, 9.98], [-1.76, 1.39, 10.93], [-1.74, 4.19, 12.93], [-3.63, 1.41, 14.04], [-6.42, 4.26, 15.9], [-1.25, 1.33, 17.08], [-5.26, 4.15, 6.96], [-0.02, 1.39, 7.91], [-3.51, 4.15, 9.98], [-5.26, 1.39, 10.93], [-5.23, 4.15, 12.93], [-7.13, 1.42, 14.03], [-2.92, 4.14, 15.9], [-4.75, 1.55, 17.08], [-4.23, 1.86, 28.84], [-0.73, 1.04, 28.84], [-2.19, 2.86, 28.22], [-5.69, 0.04, 28.2], [-6.26, 2.76, 27.99], [-2.76, 0.14, 28.0], [-4.21, 3.88, 27.32], [-0.72, 4.55, 27.32], [-2.76, 1.8, 26.19], [-6.26, 1.09, 26.18], [-0.76, 2.83, 25.38], [-4.26, 0.07, 25.39], [-4.74, 2.85, 25.2], [-1.24, 0.05, 25.19], [-2.73, 3.82, 24.36], [-6.23, 4.6, 24.36], [-1.3, 1.82, 23.31], [-4.8, 1.08, 23.31], [-6.28, 2.85, 22.51], [-2.78, 0.04, 22.52], [-3.27, 2.81, 22.27], [-6.77, 0.08, 22.27], [-1.26, 3.86, 21.5], [-4.75, 4.56, 21.5], [-6.83, 1.82, 20.39], [-3.33, 1.08, 20.39], [-4.8, 2.88, 19.68], [-1.3, 0.01, 19.67], [-1.86, 2.8, 19.48], [-5.36, 0.09, 19.48], [-6.81, 3.84, 18.71], [-3.31, 4.58, 18.71]], "largest_force_eV_per_A": 0.027}, "run_times": ["structure search with the learned potential PET-MAD and D3 (48 atoms): 113 s on 16 vCPUs (AMD EPYC).", "r²SCAN+rVV10 relaxation of a slab in our DFT code, 3 runs (16 to 48 atoms): 23 to 55 s each on 16 vCPUs (AMD EPYC).", "r²SCAN+rVV10 single point of a slab in our DFT code, 3 runs (16 to 48 atoms): 11 to 69 s each on 16 vCPUs (AMD EPYC)."]}